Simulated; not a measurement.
{"step": "Ru(dmbd)(CO)3* → Ru(CO)3* + dmbd*", "covered_by": "NH*, 6 in the cell, or 3.8 a nm²", "abbreviations": {"dmbd": "2,3-dimethylbutadiene, C6H10"}, "face": "Ru(0001)", "about": "Part of a network of reactions for the thermal atomic layer deposition of Ru on itself. The slab was cut from the crystal at rev-vdW-DF2's lattice (a = 2.711, c = 4.276 Å), and is 6.4 Å thick, with its lowest 50% of atoms held. In rev-vdW-DF2's tests of this slab with Cl, CO and an adatom, a finer k-mesh than the energies' moved an energy of adsorption by up to 0.01 eV (0.5%), a wider cell (where the site was the same) by 0.01 eV (0.6%), and more held layers by 0.07 eV (3.3%), where the percentages are of those energies' mean size.", "method": "Plane-wave PAW DFT in our DFT code. rev-vdW-DF2 made the structures and vibrations, from starts that learned potentials proposed, and r²SCAN+rVV10, optB88-vdW and RPBE are single points on those structures. optB88-vdW is close kin to rev-vdW-DF2, so their agreement shows little. RPBE has no dispersion, so it binds large fragments too weakly, to the slab and to each other. A star marks what is adsorbed. Energies are electronic, with no zero-point energy unless they say so. PET-MAD ran with D3 dispersion. The slab is Ru100, with its lowest 50 atoms held, in a cell of 1.59 nm² by 25 Å, with a dipole correction. Its k-mesh is 2×2 shifted for structures and 3×3 shifted for energies, which are extrapolated from a Gaussian smearing of 0.2 eV. Each energy had a search for lower electronic states. rev-vdW-DF2's also tested for a magnet, and the other methods have spin only where it found one. In a bond or a structure the slab's atoms are marked (s) and the layer's (l), and z is from the slab's highest atom under the layer alone. Atoms count as bonded within 1.22 times the sum of their covalent radii plus 0.1 Å, and hollows of different stacking aren't told apart. Wavenumbers are with the slab held still, so by the reduced mass the stretch of a bond to one of its atoms is too low, by up to about half where that atom is much the lighter. The layer is held still too, so the stretch of a heavy atom's bond to one of its light atoms can be several times too low. The layer's copies are spectators, and whatever the equation names is added to them. Every structure has that same count, which stay whole on the slab but are arranged anew, and its energy is taken against the layer alone, as its own search arranged it, which needn't be the lowest way. What is added can squeeze the spectators into the rest of a small cell, which can cost more than on a wide face at this coverage. Only a metal atom that is added, bare or in a complex, may bond to spectators, and not if one of its ligands is their like. Any other bond to one counts as another species, and so as another step. Whether such a layer would form, or last at a process's temperature, isn't tested here. Each reactant and product is at its lowest found, in a cell of its own with the whole layer. But Ru(dmbd)(CO)3* was sought by landing the free molecule, so a lower form may lie behind a barrier. A path may pass through such a form, and the values still count from the given one.", "the_layer_alone_in_rev-vdW-DF2": {"copies_by_their_bonds": {"N to 3 Ru": 6}}, "search": "The learned potential PET-MAD began 64 scans, tried tops in 176 further arrangements of the spectators, and refined the lowest. DFT tried 4 of its lowest paths, and a lower one may exist. Moves between sites, of the spectators too, are taken to be faster than the step.", "known_errors": ["Against 15 barriers of small molecules on Ru, Rh, Ir and NiAl, derived from measurements (three are those of functionals that match molecular beams, one of them RPBE), the mean absolute error was 0.41 eV (46% of the mean size) in rev-vdW-DF2, 0.50 (55%) in r²SCAN+rVV10, 0.35 (39%) in optB88-vdW and 0.16 (18%) in RPBE. On average rev-vdW-DF2 put the 7 from the gas 0.56 eV (77%) too low, the 5 splittings on the surface 0.29 eV (31%) too low and the 3 recombinations 0.28 eV (22%) too high. In rev-vdW-DF2, 29 differences between them of over 0.2 eV (0.87 on average) were 58% off, and 86% had the right sign. So rev-vdW-DF2 missed our pass mark (0.2 eV and 25%, with differences under 50% off and 85% right in sign). RPBE met it. Trends between faces are barely tested. No measured case had a halogen, a precursor or a large ligand, or was on Mo or a silicide.", "In all 26 whole reactions that were checked against tabulated enthalpies (of metal halides, carbonyls and RuO₄), all four methods put the way from the gaseous precursor to the film too far uphill, by a mean 1.6 to 1.9 eV a molecule (47% to 57% of the mean size). Their spread doesn't show this error, and how it's shared among the steps is unknown.", "That check is of clean faces. Among spectators only two values were checked, water's binding among O on Ru and CO's barrier to burning among O on Rh (with 0.44 of a layer, against the measured 0.5), and the mean absolute error was 0.18 eV (20% of the mean size) in rev-vdW-DF2, 0.33 (37%) in r²SCAN+rVV10, 0.18 (21%) in optB88-vdW and 0.27 (30%) in RPBE. These are too few for a pass.", "A lower arrangement may exist. A fragment that is no step's reactant has seldom had such a start.", "It found one for 1 of the 2 that had none.", "In 14 random cases with no spin in the narrower cells, VASP's r²SCAN+rVV10 gave the saddles' heights over their two ends within 0.008 eV of this program's on average (1.0% of their mean size), and 0.04 eV at worst."], "outcome": "On the lowest proposed path DFT couldn't converge this step's saddle, so the barrier is only an estimate, which may be too high or too low. The top is no stationary point: DFT relaxed it with its reacting coordinates held where PET-MAD's path was highest, and with springs on any other bond within the adsorbate that was about to part. ", "entrance": "PET-MAD pressed the molecule through the layer onto the slab and lifted it off in several ways, and DFT relaxed only the highest point of the lowest one or two, with the height of its centre held and springs that keep its bonds from stretching far, which can raise it. A point whose layer then moved by over 0.8 Å is passed over, so the easiest way in may be lower. It lay 3.5 Å from the slab, and at -0.37 eV against the free molecule in rev-vdW-DF2. So no clear barrier over the gas was seen, but the potential may hide one further in.", "in_rev-vdW-DF2": {"apart": {"Ru(dmbd)(CO)3*": "Ru to 3 Ru; C to 1 Ru (×2); C to 3 Ru; C to 2 Ru; O to 1 Ru"}, "at_the_top": {"bonds_to_the_slab_Å": {"Ru1–Ru(s)": [2.51, 2.72, 2.85], "C10–Ru(s)": [2.26], "C11–Ru(s)": [2.21, 2.51], "C18–Ru(s)": [2.06, 2.08, 2.1], "C22–Ru(s)": [2.09]}, "own_bonds_Å": {"C2–C5": 1.36, "C5–C6": 1.5, "C5–C10": 1.48, "C10–C11": 1.45, "C10–C14": 1.51, "Ru1–C18": 2.54, "Ru1–O19": 2.26, "C18–O19": 1.26, "Ru1–C20": 1.85, "C20–O21": 1.17, "Ru1–C22": 1.96, "C22–O23": 1.19}, "bader_charge_e": -1.1, "bader_charges_e": {"Ru1": 0.56, "C2": -0.08, "C5": -0.01, "C6": 0.01, "C10": -0.08, "C11": -0.23, "C14": -0.01, "C18": 0.34, "O19": -1.1, "C20": 0.83, "O21": -1.15, "C22": 0.74, "O23": -1.12}, "work_function_eV": {"the_layer_alone": 4.18, "with_it": 4.5}, "wavenumbers_cm-1": "49i 44 57 75 86 103 107 112 143 153 165 196 216 223 242 269 288 301 331 337 348 380 385 421 426 434 443 466 474 484 502 533 533 681 694 718 855 903 945 973 988 1007 1008 1040 1149 1233 1292 1333 1342 1349 1362 1386 1388 1420 1444 1453 1545 1719 1880 2633 2656 2893 2903 2954 2989 3009 3075 3107 3194", "to_the_nearest_spectators_Å": ["H7–N(l) 2.49", "H13–N(l) 2.49", "C22–N(l) 2.59"]}}, "notes": ["The clean face's top is no saddle."], "doubts": ["Some of these results are doubtful; see the notes after them."], "notes_on_the_results": {"doubts": ["Ru(dmbd)(CO)3* has a ligand that touches its Ru only by another atom than the usual C, which is 2.61 Å away.", "Ru(dmbd)(CO)3* on the clean face has a ligand that touches its Ru only by another atom than the usual C, which is 2.70 Å away.", "In rev-vdW-DF2 1 of 4 starts of Ru(dmbd)(CO)3* on the clean face didn't stay as they were. The lowest of those became Ru(dmbd)(CO)2* + CO*, 0.15 eV above the given state, which may be short-lived."]}, "run_times": ["a search for a fragment's layers with the learned potential PET-MAD (162 atoms): 2,599 s on 16 vCPUs (AMD EPYC).", "anneals by molecular dynamics, and relaxations with a learned potential, and not DFT (112 atoms): 93 s on one shared H100.", "relaxations with a learned potential, and not DFT (112 atoms): 1 s on one shared H100.", "rev-vdW-DF2 relaxation of a slab in our DFT code, 4 runs (112 atoms): 84 to 139 s each on 16 vCPUs (AMD EPYC).", "rev-vdW-DF2 single point on a slab in our DFT code, with a search for lower electronic states, 4 runs (112 to 135 atoms): 97 to 1,168 s each on 16 vCPUs (AMD EPYC).", "a search for a fragment's poses with the learned potential PET-MAD (123 atoms): 978 s on 16 vCPUs (AMD EPYC).", "a search for a step's saddles with the learned potential PET-MAD, 3 runs (123 to 135 atoms): 2,233 to 5,904 s each on 16 vCPUs (AMD EPYC, Intel Xeon).", "a search for a fragment's poses among spectators with the learned potential PET-MAD (135 atoms): 1,203 s on 16 vCPUs (AMD EPYC).", "rev-vdW-DF2 search for a saddle and its ends in our DFT code, with the learned potential PET-MAD choosing the steps (135 atoms): 8,955 s on 16 vCPUs (AMD EPYC).", "r²SCAN+rVV10 single point on a slab in our DFT code, with a search for lower electronic states, 2 runs (112 to 135 atoms): 444 to 536 s each on 16 vCPUs (AMD EPYC, Intel Xeon).", "optB88-vdW single point on a slab in our DFT code, with a search for lower electronic states, 2 runs (112 to 135 atoms): 148 to 153 s each on 16 vCPUs (AMD EPYC).", "RPBE single point on a slab in our DFT code, with a search for lower electronic states, 2 runs (112 to 135 atoms): 122 to 232 s each on 16 vCPUs (AMD EPYC, Intel Xeon).", "rev-vdW-DF2 force constants of an adsorbate by finite differences in our DFT code, 4 runs (135 atoms): 1,729 to 6,132 s each on 16 vCPUs (Intel Xeon)."]}